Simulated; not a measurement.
{"formula": "LaYPd2As2", "space_group": "P-3m1", "property": "surface energy and work function", "of": {"face": "(0 0 0 1)", "termination": "half a plane of La, with As at 1.99 Å beneath it as cut"}, "method": {"name": "r²SCAN on a slab", "program": "dft", "known_error": "In our r²SCAN tests, work functions were 0.2 eV too low on average and up to 0.7 (37 faces of 16 crystals), and five elements' mean surface energies within 21% of measurement; compounds' are untested."}, "notes": ["The surface stress is rough: in our test on one face of a metal, it went from 0.8 to 1.9 N/m with the mesh and the thickness.", "The cut leaves half of one plane on each side, and a face that ends in a whole plane can have very different values.", "The cut breaks 18.3 La–As (3.20 Å), 18.3 La–Pd (3.28 Å) and 6.1 La–Y (3.87 Å) bonds per nm², for the two new faces together.", "The slab is bare and stoichiometric. A learned potential (PET-OMat) chose its cut and starting positions, from which r²SCAN relaxed it, with its middle held. A reconstruction may have been missed, and no other thickness was tried."], "values": {"surface_energy_J_per_m2": 1.33, "work_function_eV": 2.18, "tensile_surface_stress_averaged_over_directions_N_per_m": 0.4, "outer_atoms_move_out_from_slab_middle_A": {"La": -0.37}}, "structure": {"cell": {"a": 4.356, "c": 7.737}, "sites": [["La", "1a", 0, 0, 0], ["Y", "1b", 0, 0, 0.5], ["Pd", "2d", "1/3", "2/3", 0.272], ["As", "2d", "1/3", "2/3", 0.7433]], "relaxed_in": "r²SCAN", "starting_structure": "a calculated one from the Alexandria database", "slab": {"atoms": 24, "thickness_A": 15.5, "surface_cell": {"a": 4.36, "b": 7.54, "gamma": 90.0}}}, "ground_state": {"method": "r²SCAN", "program": "dft", "energy_above_hull_meV_per_atom": 7, "magnetic_order": "none"}, "run_times": {"this_property": ["The learned potential PET-OMat, first guess at the structure, which DFT may not use (6 atoms): 12 s on 4 vCPUs (AMD EPYC).", "The learned potential PET-OMat, screening and relaxations of candidate slabs, 3 runs (at most 112 atoms): from 29 s (1 face) to 3.7 min (13 faces) on 16 vCPUs (Intel Xeon), summing to 4.7 min.", "r²SCAN relaxation in a fixed cell, 3 runs (cell with vacuum): from 57 s (24 atoms, 45 k-points, 6 steps) to 71 s (30 atoms, 36 k-points, 5 steps) on 16 vCPUs (Intel Xeon), summing to 3.1 min.", "r²SCAN single point, 4 runs: from 21 s (24 atoms, 104 k-points, cell with vacuum) to 53 s (30 atoms, 65 k-points, cell with vacuum) on 16 vCPUs, summing to 2.7 min.", "r²SCAN single point, 2 runs (6 atoms): 89 s (1,560 k-points) and 1.8 min (1,638 k-points) on 4 vCPUs (Intel Xeon).", "Together these used 3.0 vCPU-hours.", "These runs were for 3 cuts of its faces together."]}}